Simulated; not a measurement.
{"formula": "CuInZrSe2S", "space_group": "Cmcm", "property": "Seebeck coefficient against doping and temperature", "of": {"carriers": "electrons"}, "method": {"name": "Boltzmann equation at a constant relaxation time, on HSE06's bands with spin–orbit coupling, as our own script fitted them to its levels and r²SCAN's", "program": "The DFT code and BoltzTraP2 26.3.1", "known_error": "In our tests on 16 doped crystals with gaps under 1 eV in r²SCAN, it missed 66 measured coefficients by 20 μV/K in the median, and nine in ten by under 70. Our checks add no k-points between the lines that a note describes, so a value can occasionally be off by several times what they show, above all where many bands cross near an edge, as in a supercell."}, "notes": ["Each mass is that of one parabolic band with as many electrons and the same conductivity or Seebeck coefficient. Those are of the electrons alone, and count the undoped crystal's own among them.", "While one sign of carrier conducts, the coefficient depends on how the relaxation time changes with energy, and not on its length. The second set of values has scattering in proportion to the density of states, which in doped crystals missed measurements by more, nearly always falling short, and sometimes had the wrong sign.", "The highest power factor is sought among the dopings of 10¹⁷ to 10²¹ per cm³ that give the coefficient the carriers' own sign, and leave the Fermi level within 0.5 eV of the gap.", "Doping only moves the Fermi level in the static crystal's bands, which is crude at 10²¹ per cm³. Phonon drag and polarons are left out, and whether the crystal can be so doped or so heated isn't calculated.", "The remaining notes are on the crystal's structure and ground state.", "r²SCAN puts Cu's and Ag's filled d levels too high, so such a compound's gap is typically 0.6 to 1.1 eV too narrow, and can close."], "caution": "Some of these results are doubtful; see the notes after them.", "values": {"net_doping_per_cm3": [1e+18, 1e+19, 1e+20, 1e+21], "seebeck_coefficient_microvolt_per_K": {"300 K": [-526, -338, -189, -44], "600 K": [-651, -455, -264, -80], "900 K": [-274, -486, -300, -107]}, "seebeck_coefficient_with_scattering_by_density_of_states_microvolt_per_K": {"300 K": [-389, -200, -76, -40], "600 K": [-542, -353, -185, -74], "900 K": [110, -400, -248, -91]}, "seebeck_coefficient_by_axis_microvolt_per_K": {"a": {"300 K": [-546, -357, -202, -47], "600 K": [-664, -466, -273, -84], "900 K": [-554, -501, -306, -109]}, "b": {"300 K": [-484, -296, -152, -20], "600 K": [-599, -413, -224, -39], "900 K": [370, -380, -260, -73]}, "c": {"300 K": [-456, -267, -122, -4], "600 K": [-571, -380, -194, -33], "900 K": [288, -384, -244, -91]}}, "conductivity_over_relaxation_time_1e18_per_ohm_m_s": {"300 K": [0.049, 0.49, 4.6, 40], "600 K": [0.044, 0.44, 4.3, 38], "900 K": [0.079, 0.41, 4.0, 35]}, "conductivity_over_relaxation_time_by_axis_1e18_per_ohm_m_s": {"a": {"300 K": [0.11, 1.1, 11, 110], "600 K": [0.11, 1.1, 11, 100], "900 K": [0.16, 1.1, 11, 96]}, "b": {"300 K": [0.014, 0.14, 1.1, 5.9], "600 K": [0.009, 0.088, 0.81, 4.8], "900 K": [0.04, 0.071, 0.63, 4.1]}, "c": {"300 K": [0.024, 0.23, 1.5, 4.7], "600 K": [0.012, 0.12, 0.98, 4.2], "900 K": [0.035, 0.081, 0.71, 4.0]}}, "undoped_seebeck_coefficient_microvolt_per_K": {"600 K": 140, "900 K": 83}, "undoped_seebeck_coefficient_with_scattering_by_density_of_states_microvolt_per_K": {"600 K": 530, "900 K": 338}, "undoped_seebeck_coefficient_by_axis_microvolt_per_K": {"a": {"600 K": -515, "900 K": -377}, "b": {"600 K": 695, "900 K": 517}, "c": {"600 K": 616, "900 K": 490}}, "undoped_conductivity_over_relaxation_time_1e18_per_ohm_m_s": {"600 K": 0.0027, "900 K": 0.073}, "undoped_conductivity_over_relaxation_time_by_axis_1e18_per_ohm_m_s": {"a": {"600 K": 0.0035, "900 K": 0.1}, "b": {"600 K": 0.0025, "900 K": 0.062}, "c": {"600 K": 0.0019, "900 K": 0.051}}, "undoped_carriers_of_each_sign_per_cm3": {"600 K": 2.4e+16, "900 K": 7.3e+17}, "fermi_level_above_the_conduction_band_bottom_eV": {"300 K": [-0.07, -0.01, 0.07, 0.22], "600 K": [-0.23, -0.11, 0.01, 0.21], "900 K": [-0.39, -0.24, -0.05, 0.2]}, "conductivity_mass_in_electron_masses": {"300 K": [0.57, 0.58, 0.61, 0.7], "600 K": [0.64, 0.64, 0.65, 0.75], "900 K": [0.7, 0.7, 0.71, 0.81]}, "seebeck_mass_in_electron_masses": {"300 K": [1.3, 1.4, 1.9, 1.5], "600 K": [1.7, 1.7, 1.8, 1.4], "900 K": [1.6, 1.6, 1.6, 1.3]}, "highest_power_factor_over_relaxation_time_1e10_W_per_m_K2_s": {"300 K": 21, "600 K": 39, "900 K": 51}, "doping_at_that_power_factor_per_cm3": {"300 K": 3e+20, "600 K": 3e+20, "900 K": 4e+20}, "seebeck_coefficient_at_that_power_factor_microvolt_per_K": {"300 K": -130, "600 K": -168, "900 K": -177}, "gap_of_these_bands_eV": 0.79}, "structure": {"cell": {"a": 3.806, "b": 14.279, "c": 9.879}, "sites": [["Cu", "4c", 0, 0.4661, 0.25], ["In", "4c", 0, 0.7334, 0.25], ["Zr", "4a", 0, 0, 0], ["Se", "8f", 0, 0.3688, 0.0506], ["S", "4c", 0, 0.0593, 0.25]], "relaxed_in": "r²SCAN", "starting_structure": "a calculated one from the Open Quantum Materials Database"}, "ground_state": {"method": "r²SCAN", "program": "dft", "energy_above_hull_meV_per_atom": 48, "magnetic_order": "none"}, "notes_on_the_results": {"notes": ["The bands are r²SCAN's, corrected by a fit to HSE06's own levels at 39 k-points. Near the edges the fit misses a point that is left out of it by about 8 meV, on average.", "The bands have a gap of 0.79 eV, against a gap of 0.41 eV in r²SCAN with spin–orbit coupling. HSE06 was made self-consistent on a thin k-mesh, which can widen a narrow gap by about 0.05 eV.", "Within 0.3 eV of their bottom, the conduction bands have minima at Γ (one valley), at the zone-boundary point k = (0, 1, 0.5) (one valley, 0.10 eV higher) and at Γ (one valley, 0.25 eV higher). Here k is in the reciprocal axes of the conventional cell. Valleys with a barrier of under 15 meV between them count as one. Where two bands cross, the interpolation can make the crossing look like a valley.", "The sums count the calculated bands' states within 1.2 eV of the band edges, with BoltzTraP2's limit on the Fermi function's argument (fd._FD_XMAX) set to 60. For the second set, our script finds the mean squared velocity at each energy in bins of 0.005 meV, on up to eight randomly shifted k-meshes.", "BoltzTraP2 interpolated the bands from 610 k-points that symmetry leaves distinct, and misses further points near the edges by about 1 meV. The crystal's lattice planes lie up to 9.9 Å apart, so each k-point near a band edge was put on a line of 12 across the zone, at right angles to those planes. As a check, the sums were repeated with lines of half as many, and with a Fourier series that is smoother from one line to the next, each time with other random shifts. That changes the given tables of Seebeck coefficients and conductivities by 3% or less, with a coefficient's size taken as at least 86 μV/K and at most 500.", "The undoped crystal's own electrons and holes change the coefficient by 10 μV/K or more up to 10¹⁹ per cm³ at 900 K, and the second set's often at heavier doping and lower temperature too. Those values hang on the gap, and on giving electrons and holes the same relaxation time.", "The undoped values hang on the gap, and the coefficient above all on the assumption that electrons and holes have the same relaxation time. At 600 K they hold only for a perfect crystal, since a real one's defects can outnumber so few carriers. At 300 K so few carriers cross the gap that they aren't given.", "The values without an axis are for grains of all orientations side by side. It can conduct under 5% as well along b and along c as it does at best, so the coefficient there is of little use, and a few carriers of the other sign can set it."]}, "run_times": {"this_property": ["r²SCAN+SOC single point with band energies, 8 runs (12 atoms, 80 k-points): from 13 s (bands at 9 k-points) to 43 s (bands at 67 k-points) on 16 vCPUs, summing to 3.5 min.", "Gaussian-process model of a hybrid's correction to the bands, 3 runs: 1 to 2 s each on 4 vCPUs (Intel Xeon), summing to 4 s.", "HSE06+SOC single point with band energies, 3 runs (12 atoms, 20 k-points, light settings): from 48 s to 1.9 min (both of those: bands at 9 k-points) on 32 vCPUs, summing to 3.9 min.", "r²SCAN+SOC single point with band energies, 4 runs (12 atoms, 80 k-points, bands at 91 k-points): 64 to 95 s each on 16 vCPUs (Intel Xeon), summing to 5.1 min.", "BoltzTraP2, band interpolation and Boltzmann transport, 3 runs (12 atoms, 9 bands): from 13 s to 19 s (both of those: 610 irreducible k-points) on 4 vCPUs (Intel Xeon), summing to 50 s.", "BoltzTraP2, band interpolation and search for valleys (12 atoms, 9 bands, 252 irreducible k-points): 6 s on 4 vCPUs (Intel Xeon).", "Together these used 4.4 vCPU-hours."]}}